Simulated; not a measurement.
{"formula": "TlAlSiO4", "space_group": "Pnma", "property": "Bader charges", "method": {"name": "r²SCAN, with Bader's analysis of the density", "program": "our DFT code", "known_error": "In our tests on over 100 crystals, our DFT code's and VASP's mean charges of an element differed by 0.01 e in the median, and by about 0.3 e at most, in perchlorates, where our DFT code's match a calculation with all the electrons."}, "notes": ["A Bader charge is not an oxidation state: in a salt it's usually smaller, and in an alloy it also counts how the atoms share the space.", "Our own script averages the atoms' charges, and gives any maximum of the density on a bond between two like atoms of a non-metal or metalloid to those atoms.", "The values leave out spin–orbit coupling.", "The remaining notes are on the crystal's structure and ground state.", "The gap in r²SCAN is typically 20 to 30% too narrow, by our tests.", "With spin–orbit coupling a gap in r²SCAN is usually too narrow, so it needn't be nearer the real one than the gap without."], "caution": "The crystal's structure or ground state is in some doubt; see the notes after the results.", "values": {"mean_charges_e": {"Tl": 0.81, "Al": 2.59, "Si": 3.34, "O": -1.68}, "mean_basin_volumes_Å3": {"Tl": 30.6, "Al": 3.5, "Si": 2.7, "O": 17.1}}, "structure": {"cell": {"a": 8.198, "b": 5.408, "c": 9.51}, "sites": [["Tl", "4c", 0.009, 0.25, 0.1834], ["Al", "4c", 0.3079, 0.25, 0.9124], ["Si", "4c", 0.2087, 0.25, 0.5731], ["O", "4c", 0.0148, 0.25, 0.562], ["O", "4c", 0.269, 0.25, 0.734], ["O", "8d", 0.2146, 0.5075, 0.9932]], "relaxed_in": "r²SCAN", "starting_structure": "a measured one from the Crystallography Open Database"}, "ground_state": {"method": "r²SCAN", "program": "our DFT code", "energy_above_hull_meV_per_atom": 0, "magnetic_order": "none"}, "notes_on_the_results": {"notes": ["The remaining notes are on the crystal's structure and ground state.", "The crystal's relaxation began in space group P2_1/c with 28 atoms in the primitive cell, and ended within 0.03 Å of the higher symmetry of space group Pnma.", "Learned potentials relaxed some other structures of this formula and put them higher, and DFT didn't calculate them, so one may still be lower."]}, "run_times": {"this_property": ["Our DFT code, r²SCAN single point with Bader charges (28 atoms, 90 k-points): 14 s on 16 vCPUs (AMD EPYC)."]}}